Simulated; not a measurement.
{"formula": "ZnP2", "space_group": "Pna2_1", "property": "orbital make-up of the electronic states", "method": {"name": "r²SCAN, with Löwdin's projections of the states", "program": "our DFT code", "known_error": "In our tests on 61 crystals, our DFT code and VASP agreed within 0.05 eV on a centre and 1 point on a share nine times in ten, but another choice of orbitals often changes a share by 10 to 60% of itself, and typically moves a centre by 0.1 eV, or by 0.3 for an early metal's d and 0.7 for a metal's p."}, "notes": ["Our DFT code projects the states on free atoms' orbitals, made orthogonal by Löwdin's method, and our own script averages over energy, so counts and shares are approximate.", "A shell's centre is the mean energy of the middle 80% of its filled states, over all its element's atoms, and its marks are the means around their 10% and 90% points. Its count includes its share of the bonds, so a formally empty shell has one too.", "In our tests against measurement (in arXiv:1505.05245 and arXiv:2007.11150), r²SCAN put the d states of Zn and Cd 1.6 to 3.2 eV too high.", "Energies are from the valence-band top, and states are counted down to −17 eV. A shell may have gaps between its marks, so its centre is a mean and needn't be a level. Weight in a distant band can pull a mark far out, and the centre too.", "The shares of the highest filled and the lowest empty state are means over any states that are degenerate with them. Those within 0.3 eV can differ, since a flatter band nearby can outweigh that state.", "The remaining notes are on the crystal's structure and ground state.", "The gap in r²SCAN is typically 20 to 30% too narrow, by our tests."], "caution": "Some of these results are doubtful; see the notes after them.", "structure": {"cell": {"a": 9.228, "b": 5.108, "c": 5.005}, "sites": [["Zn", "4a", 0.1481, 0.0969, 0], ["P", "4a", 0.0034, 0.7414, 0.156], ["P", "4a", 0.132, 0.4306, 0.3354]], "relaxed_in": "r²SCAN", "starting_structure": "a calculated one from the Alexandria database"}, "values": {"filled_shells": {"Zn 3d": {"electrons_per_atom": 10.0, "centre_eV": -6.68, "lower_mark_eV": -7.0, "upper_mark_eV": -6.1}, "P 3p": {"electrons_per_atom": 3.8, "centre_eV": -3.44, "lower_mark_eV": -8.3, "upper_mark_eV": -0.6}}, "shares_within_0.3_eV_of_the_valence_band_top_percent": {"P 3p": 86, "Zn 3d": 3, "the rest": 11}, "shares_within_0.3_eV_of_the_conduction_band_bottom_percent": {"P 3p": 59, "Zn 3d": 1, "the rest": 40}, "shares_of_the_highest_filled_state_percent": {"P 3p": 87, "Zn 3d": 4, "the rest": 10}, "shares_of_the_lowest_empty_state_percent": {"P 3p": 58, "Zn 3d": 1, "the rest": 41}}, "ground_state": {"method": "r²SCAN", "program": "our DFT code", "energy_above_hull_meV_per_atom": 0, "magnetic_order": "none"}, "notes_on_the_results": {"notes": ["The rest of the states lies in shells that aren't named, such as most elements' outer s, or in no orbital, as between the atoms. At the conduction-band bottom it is so large that the named shells are a poor description. Most metals' empty p shells aren't projected on, so their neighbours' counts and shares take in part of that weight."]}, "run_times": {"this_property": ["Our DFT code, r²SCAN single point with density of states (12 atoms, 75 k-points, 726-point k-mesh for the density of states): 21 s on 16 vCPUs (AMD EPYC)."]}}